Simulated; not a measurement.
{"formula": "LaPd8Bi2", "space_group": "Immm", "property": "electric field gradients and quadrupole couplings", "method": {"name": "r²SCAN", "program": "our DFT code", "known_error": "In our tests on 74 crystals, 83 quadrupole couplings of various elements lay typically 10% from the measured ones, and within 25% four times in five, though small ones can be far off."}, "notes": ["The gradients are for atoms at rest. Vzz is the tensor's principal value of largest size. A coupling is the size of eQVzz/h, for the isotope's tabulated quadrupole moment Q (Stone, IAEA, INDC(NDS)-0833, 2021, and for Bi arXiv:2503.19488). A site's number counts its element's sites in the structure's order. The gradients are calculated with harder PAW data than usual, which can change the gradients at elements other than Bi by about a tenth.", "Spin–orbit coupling is left out, which can move the gradients at and beside Bi. In our tests it moved some heavy elements' by next to nothing, and Bi's in Bi₂Se₃ by over half."], "caution": "Some of these results are doubtful; see the notes after them.", "structure": {"cell": {"a": 5.076, "b": 5.691, "c": 14.385}, "sites": [["La", "2a", 0, 0, 0], ["Pd", "4f", 0.2524, 0.5, 0], ["Pd", "4i", 0, 0, 0.1909], ["Pd", "8l", 0, 0.2604, 0.3613], ["Bi", "4j", 0.5, 0, 0.319]], "relaxed_in": "r²SCAN", "starting_structure": "a calculated one from the Alexandria database"}, "values": {"sites": {"La": {"Vzz_1e21_V_per_m2": -3.77, "asymmetry": 0.89, "isotope": "139La", "quadrupole_coupling_size_MHz": 18.8, "highest_NQR_line_MHz": 3.68}, "Pd1": {"Vzz_1e21_V_per_m2": 8.56, "asymmetry": 0.63, "isotope": "105Pd", "quadrupole_coupling_size_MHz": 137, "highest_NQR_line_MHz": 38.4}, "Pd2": {"Vzz_1e21_V_per_m2": 6.49, "asymmetry": 0.41, "isotope": "105Pd", "quadrupole_coupling_size_MHz": 104, "highest_NQR_line_MHz": 30.2}, "Pd3": {"Vzz_1e21_V_per_m2": -4.57, "asymmetry": 0.31, "isotope": "105Pd", "quadrupole_coupling_size_MHz": 72.9, "highest_NQR_line_MHz": 21.5}, "Bi": {"Vzz_1e21_V_per_m2": 20.9, "asymmetry": 0.36, "Vzz_axis": "along a", "isotope": "209Bi", "quadrupole_coupling_size_MHz": 213, "highest_NQR_line_MHz": 35.1}}}, "ground_state": {"method": "r²SCAN", "program": "our DFT code", "energy_above_hull_meV_per_atom": 104, "magnetic_order": "none"}, "notes_on_the_results": {"notes": ["By Löwdin's projections, Bi's p orbital along the axis of Vzz holds 1.01 electrons, and the two across it 1.07 each on average. These counts move charge from anions to cations, so they compare only between sites with like neighbours, and to about 0.03 electron. In our tests an imbalance of under 0.2 electron followed the gradient poorly.", "The gradient at Pd1, Pd2 and Pd3 is what is left of large parts that cancel. In our repeats of gradients over 0.3 × 10²¹ V/m² that passed our other checks, our DFT code's and VASP's sizes differed by over a quarter at 3 of 36 sites of Pd and 12 of 55 of Pt.", "At La, Pd1, Pd2 and Pd3, a coarser mesh of k-points may change the gradient by up to a quarter, or by 0.04 × 10²¹ V/m² where it is small.", "Where the asymmetry is near 1, Vzz's sign and axis say little."]}, "run_times": {"this_property": ["Our DFT code, r²SCAN single point with electric field gradients, 2 runs (11 atoms, 800 eV cutoff): 66 s (480 k-points) and 1.7 min (972 k-points) on 16 vCPUs (Intel Xeon).", "Our DFT code, r²SCAN single point (11 atoms, 480 k-points): 22 s on 16 vCPUs (Intel Xeon).", "Together these used 51 vCPU-minutes."]}}